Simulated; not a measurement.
{"formula": "MgRhPtAl", "space_group": "F-43m", "property": "relaxed structure and formation energy", "method": {"name": "r²SCAN", "program": "our DFT code", "known_error": "On alloys and other crystals with few anions or none in our tests, it missed measured formation enthalpies by 0.05 eV per atom and volumes by 1.5% on average. Its competing phases and elements may have used any of our builds. Put on one zero, their energies agreed within 0.13 meV per atom in nine of ten, but about one magnetic run in fifty ended in another state."}, "notes": ["A learned potential took the relaxation's first steps, and DFT finished it. No distortion of lower symmetry was looked for, except any that an order of spins or orbitals brings, so the crystal may be unstable against one.", "The values with spin–orbit coupling rest on a further run, with no atom moved. All the others leave it out. In our tests on six compounds, our DFT code and VASP differed by 0.01 eV per atom on average in the coupling's effect on the formation energy.", "The hull is built from a list of measured and predicted phases of these elements, in the same method. Most of those were relaxed by a learned potential and then loosely by DFT, which in a few left the potential's cell as it was.", "In our tests the cohesive energies of 22 transition metals missed by 0.4 eV per atom on average, and a compound carries its elements' errors in proportion.", "The states at the Fermi level are averaged over about 0.1 eV.", "The formation energy is relative to hcp Mg, fcc Rh, fcc Pt and fcc Al.", "Our list of phases has no other structure of this formula, so none was compared."], "structure": {"cell": {"a": 6.098}, "sites": [["Mg", "4a", 0, 0, 0], ["Rh", "4c", 0.25, 0.25, 0.25], ["Pt", "4d", 0.75, 0.75, 0.75], ["Al", "4b", 0.5, 0.5, 0.5]], "relaxed_in": "r²SCAN", "before_relaxation": {"source": "a calculated one from the Alexandria database", "space_group": "F-43m", "cell": {"a": 6.148}, "sites": [["Mg", "4a", 0, 0, 0], ["Rh", "4c", 0.25, 0.25, 0.25], ["Pt", "4d", 0.75, 0.75, 0.75], ["Al", "4b", 0.5, 0.5, 0.5]]}}, "values": {"formation_energy_eV_per_atom": -0.973, "energy_above_hull_meV_per_atom": 66, "cohesive_energy_eV_per_atom": 5.08, "band_gap_eV": 0.0, "states_at_fermi_level_per_eV_per_atom": 0.43, "unenhanced_sommerfeld_coefficient_mJ_per_K2_per_mol_of_atoms": 1.02, "density_g_per_cm3": 10.23, "volume_Å3_per_atom": 14.17, "magnetic_order": "none", "formation_energy_with_spin_orbit_eV_per_atom": -0.956, "band_gap_with_spin_orbit_eV": 0.0, "states_at_fermi_level_with_spin_orbit_per_eV_per_atom": 0.39, "dimensions_of_bonding": 3, "is_polar": false, "nearest_neighbours_Å": {"Mg–Pt": 2.64, "Mg–Rh": 2.64, "Rh–Al": 2.64}, "neighbours": {"Mg": "4 Rh at 2.64 Å, 4 Pt at 2.64 Å and 6 Al at 3.05 Å", "Rh": "4 Al at 2.64 Å, 4 Mg at 2.64 Å and 6 Pt at 3.05 Å", "Pt": "4 Mg at 2.64 Å, 4 Al at 2.64 Å and 6 Rh at 3.05 Å", "Al": "4 Rh at 2.64 Å, 4 Pt at 2.64 Å and 6 Mg at 3.05 Å"}, "lowest_mixture_of_other_formulas": [{"formula": "RhAl", "space_group": "Pm-3m", "share_of_atoms": 0.5, "formation_energy_eV_per_atom": -1.167, "structure_is_from": "the Materials Project"}, {"formula": "MgPt", "space_group": "P4/mmm", "share_of_atoms": 0.5, "formation_energy_eV_per_atom": -0.912, "structure_is_by_analogy": true}], "energy_above_that_mixture_meV_per_atom": 66}, "notes_on_the_results": {"notes": ["No lower state came from starting with parallel spins."]}, "run_times": {"relaxation_and_ground_state": ["The learned potential PET-MAD, first guess at the structure, which DFT may not use (4 atoms): 12 s on 4 vCPUs (AMD EPYC).", "Our DFT code, r²SCAN single point, 4 runs (4 atoms): from 3 s (8×8×8 k-mesh, spin-polarised, light settings) to 7 s (6×6×6 k-mesh, spin-polarised) on 4 vCPUs (AMD EPYC), summing to 22 s.", "Our DFT code, r²SCAN relaxation, 2 runs (4 atoms, 4 steps): 8 s (9×9×9 k-mesh) and 14 s (16×16×16 k-mesh) on 4 vCPUs (AMD EPYC).", "Our DFT code, r²SCAN single point with band energies (4 atoms, 9×9×9 k-mesh, bands at 132 k-points): 9 s on 4 vCPUs (AMD EPYC).", "Our DFT code, r²SCAN single point with density of states (4 atoms, 13×13×13 k-mesh): 11 s on 4 vCPUs (AMD EPYC).", "Our DFT code, r²SCAN+SOC single point with density of states (4 atoms, 13×13×13 k-mesh): 9 s on 16 vCPUs (AMD EPYC).", "Together these used 7.5 vCPU-minutes."]}}